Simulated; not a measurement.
{"formula": "RbLaSnSe3", "space_group": "P2_1/m", "property": "electric field gradients and quadrupole couplings", "method": {"name": "r²SCAN+rVV10", "program": "dft", "known_error": "In our tests on 74 crystals, 83 quadrupole couplings of various elements lay typically 10% from the measured ones, and within 25% four times in five, though small ones can be far off."}, "notes": ["The gradients are for atoms at rest. Vzz is the tensor's principal value of largest size. A coupling is the size of eQVzz/h, for the isotope's tabulated quadrupole moment Q (Stone, IAEA, INDC(NDS)-0833, 2021). A site's number counts its element's sites in the structure's order.", "Spin–orbit coupling is left out, which can move the gradients at and beside Sn. In our tests it moved some heavy elements' by next to nothing, and Bi's in Bi₂Se₃ by over half.", "The remaining notes are on the crystal's structure and ground state.", "The gap in r²SCAN+rVV10 is typically 20 to 30% too narrow, by our tests."], "caution": "Some of these results are doubtful; see the notes after them.", "values": {"sites": {"Rb": {"Vzz_1e21_V_per_m2": -2.85, "asymmetry": 0.29, "isotope": "87Rb", "quadrupole_coupling_size_MHz": 9.19, "highest_NQR_line_MHz": 4.66}, "La": {"Vzz_1e21_V_per_m2": 4.3, "asymmetry": 0.48, "Vzz_axis": "at 52° to its shortest bond (to Se)", "isotope": "139La", "quadrupole_coupling_size_MHz": 21.4, "highest_NQR_line_MHz": 4.48}, "Sn": {"Vzz_1e21_V_per_m2": -11.4, "asymmetry": 0.11}, "Se1": {"Vzz_1e21_V_per_m2": 23.9, "asymmetry": 0.08}, "Se2": {"Vzz_1e21_V_per_m2": 2.04, "asymmetry": 0.3}, "Se3": {"Vzz_1e21_V_per_m2": -18.3, "asymmetry": 0.92}}}, "structure": {"cell": {"a": 8.826, "b": 4.296, "c": 11.507, "beta": 105.86}, "sites": [["Rb", "2e", 0.2413, 0.25, 0.2764], ["La", "2e", 0.6525, 0.25, 0.1515], ["Sn", "2e", 0.1368, 0.25, 0.56], ["Se", "2e", 0.0939, 0.25, 0.7783], ["Se", "2e", 0.5902, 0.25, 0.8856], ["Se", "2e", 0.6571, 0.25, 0.4182]], "relaxed_in": "r²SCAN+rVV10", "starting_structure": "a calculated one from the Alexandria database"}, "ground_state": {"method": "r²SCAN+rVV10", "program": "dft", "energy_above_hull_meV_per_atom": 49, "magnetic_order": "none"}, "notes_on_the_results": {"notes": ["Where the asymmetry is near 1, Vzz's sign and axis say little."]}, "run_times": {"this_property": ["r²SCAN+rVV10 single point with electric field gradients (12 atoms, 100 k-points): 14 s on 16 vCPUs (Intel Xeon)."]}}